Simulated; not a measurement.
{"formula": "K(H2SeO3)(HSeO3)", "space_group": "P2_1/c", "property": "Bader charges", "method": {"name": "r²SCAN+rVV10, with Bader's analysis of the density", "program": "our DFT code", "known_error": "In our tests on over 100 crystals, our DFT code's and VASP's mean charges of an element differed by 0.01 e in the median, and by about 0.3 e at most, in perchlorates, where our DFT code's match a calculation with all the electrons."}, "notes": ["A Bader charge is not an oxidation state: in a salt it's usually smaller, and in an alloy it also counts how the atoms share the space.", "Our own script averages the atoms' charges, and gives any maximum of the density on a bond between two like atoms of a non-metal or metalloid to those atoms.", "The remaining notes are on the crystal's structure and ground state.", "The gap in r²SCAN+rVV10 is typically 20 to 30% too narrow, by our tests."], "structure": {"cell": {"a": 6.2, "b": 16.084, "c": 6.076, "beta": 91.46}, "sites": [["K", "4e", 0.2518, -0.0003, 0.3168], ["H", "4e", 0.0282, 0.6718, 0.0572], ["H", "4e", 0.2367, 0.5126, 0.3777], ["H", "4e", 0.4655, 0.1785, 0.5672], ["Se", "4e", 0.2142, 0.151, 0.8254], ["Se", "4e", 0.3001, 0.6525, 0.3163], ["O", "4e", 0.0713, 0.1116, 0.6111], ["O", "4e", 0.0929, 0.7076, 0.1833], ["O", "4e", 0.1405, 0.5644, 0.384], ["O", "4e", 0.3708, 0.0691, 0.8993], ["O", "4e", 0.4058, 0.2139, 0.6872], ["O", "4e", 0.4356, 0.6129, 0.1102]], "relaxed_in": "r²SCAN+rVV10", "starting_structure": "a calculated one from the Materials Project"}, "values": {"mean_charges_e": {"K": 0.88, "H": 0.65, "Se": 2.08, "O": -1.16}, "mean_basin_volumes_Å3": {"K": 18.9, "H": 1.4, "Se": 15.2, "O": 16.3}}, "ground_state": {"method": "r²SCAN+rVV10", "program": "our DFT code", "energy_above_hull_meV_per_atom": 0, "magnetic_order": "none"}, "run_times": {"this_property": ["Our DFT code, r²SCAN+rVV10 single point with Bader charges (48 atoms, 72 k-points): 35 s on 16 vCPUs (AMD EPYC)."]}}